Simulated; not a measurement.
{"formula": "Nb3GeB", "space_group": "Cmcm", "property": "optical response and colour of a metal", "method": {"name": "r²SCAN", "program": "dft", "known_error": "In our tests on 21 metals, its reflectance near 633 nm missed the measured one by 4 percentage points in the median, but by 19 to 28 in copper, TiN and AuAl₂, and in an earlier test by 38 in VN."}, "notes": ["The spectrum is that of independent particles, without local fields or spin–orbit coupling. The free electrons' damping isn't calculated, but taken as 0.1 eV. The transitions between bands are smeared by 0.1 eV, and their lifetimes, which would smooth peaks and dips, are left out.", "A reflectance is a flat surface's at normal incidence, and the colour is that of its mirror reflection in daylight. They and ε are means over polarisations. The film is free-standing and has that mean ε, and the sunlight is AM1.5G. The sphere is far smaller than the wavelength, and a value for a range is a mean over photon energy.", "The lowest plasmon is taken as the first energy at which ε₁ rises through zero with an ε₂ under 2, or under 5 if that zero is sharp. The strongest peak of energy loss can lie far higher. Over 8 eV ε₁ often grazes zero, so the plasmon can be many eV wide, and another zero could have counted. Its energy hasn't been tested against measurement."], "structure": {"cell": {"a": 3.423, "b": 10.44, "c": 8.54}, "sites": [["Nb", "4c", 0, 0.053, 0.25], ["Nb", "8f", 0, 0.3628, 0.0567], ["Ge", "4c", 0, 0.7456, 0.25], ["B", "4a", 0, 0, 0]], "relaxed_in": "r²SCAN", "starting_structure": "a calculated one from the Open Quantum Materials Database"}, "values": {"unscreened_plasma_energy_of_free_electrons_eV": 2.93, "least_unscreened_plasma_energy_over_polarisations_eV": 2.79, "polarisation_of_plasmon_and_onset": "none, as they are those of the mean ε", "lowest_plasmon_eV": 20.25, "interband_onset_eV": null, "reflectance_percent": {"450 nm": 47, "550 nm": 49, "633 nm": 52, "650 nm": 53}, "permittivity_at_633_nm": {"ε1": 2.6, "ε2": 21}, "interband_ε2": {"0.5 eV": 53, "0.75 eV": 44, "1 eV": 43, "1.25 eV": 37, "1.5 eV": 28, "2 eV": 20, "3 eV": 17, "5 eV": 11}, "colour_CIELAB": {"L*": 76, "a*": 1, "b*": 3, "C*": 3}, "sunlight_absorbed_by_an_opaque_piece_percent": 44, "daylight_through_a_10_nm_film_percent": 24, "width_of_hyperbolic_range_eV": 0.0, "absorption_of_a_small_sphere_in_water_um2_per_um3": {"400 to 700 nm": 12, "700 to 1350 nm": 4.4}, "mean_interband_ε2_from_800_to_2500_nm": 40}, "ground_state": {"method": "r²SCAN", "program": "dft", "energy_above_hull_meV_per_atom": 77, "magnetic_order": "none"}, "notes_on_the_results": {"notes": ["The free electrons' plasma energy is 2.93 eV (3.0 along a, 3.0 along b and 2.8 along c). The mean ε₁ first rises through zero at 0.52 eV, but with an ε₂ of 58 that is too damped to count as a plasmon. The lowest zero that is sharp, or has little loss, is the plasmon at 20.25 eV.", "The mean ε₂ of the transitions between bands is already over 1 at 0.3 eV, the lowest energy that is looked at, so no onset is given. A clear window, in which it stays under 1 just above the plasmon, is looked for only where the plasmon lies under 5 eV.", "At 633 nm, depending on the polarisation, it reflects 52% along a, 55% along b and 51% along c, a contrast of 4 points.", "The absorption of a small sphere of it in water has no strong, clear peak between 0.5 and 5 eV, but rises to 43 μm² per μm³ by 5 eV. The sphere's plasmon needs ε₁ near −3.5 and a small ε₂.", "From 4.35 eV to 5.89 eV, ε₁ is negative for one polarisation and positive for another, and that is the widest of several such stretches. But to count as hyperbolic it has to be larger in size than ε₂ in both, and no such range is 0.05 eV wide. Within that stretch it comes nearest at 5.36 eV, where ε is 0.66 + 13i along a, −1.2 + 11i along b and 1.1 + 10i along c."]}, "run_times": {"this_property": ["r²SCAN single point with independent-particle optics (10 atoms, 432 k-points, 216-point k-mesh for the optics, 135 bands, k·p interpolation between the k-points): 1.7 min on 4 vCPUs (AMD EPYC)."]}}